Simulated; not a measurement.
{"material": "amorphous Ti₀.₈Zr₀.₂O₂ on GaN", "family": "amorphous insulators on GaN and silicon carbide", "design": {"channel": "GaN", "host": "Ti", "guest": "Zr", "share": 0.2, "nitrogen": 0}, "what": "one periodic stack of amorphous Ti₀.₈Zr₀.₂O₂ and GaN(0001), with two interfaces", "formula": "Ga120Ti28Zr7H18N120O79", "method": "Quenched from the melt with the learned potential PET-MAD, and partly relaxed in r²SCAN with the channel's inner planes held. The barriers use this stack's line-up, HSE06 edges for the channel, and dielectric-dependent PBE0 edges for the vibrating glass. The channel is two mirrored halves, whose backs are capped with hydrogen and face each other across a gap.", "check_against_measurements": {"summary": "Barriers for holes were compared with 18 photoemission values from three groups, mostly of simple oxides on GaN. A change of insulator within one group's values was 0.63 eV off, against 1.03 eV for predicting no change, but among the metal oxides alone it was hardly better than predicting no change. Barriers for electrons failed the same check (1.6 eV off, no better than no change), and oxynitrides, the interface's own dipole and the other properties are unchecked.", "properties": {"barrier for holes": {"bar": "missed, with an error in a change of 0.63 eV, where 0.5 was allowed and predicting no change gives 1.03", "least_change_taken_as_resolved": "0.65 eV"}}, "failed": {"barrier for electrons": "an error in a change of 1.63 eV, against a bar of 0.50 and 1.60 for predicting no change"}}, "known_limit": "Against 12 measured cases on GaN and SiC, ten of this method's conduction edges were within about 0.8 eV, as often high as low. MgO's was about 3 eV too low, and that of an oxide of Al and Ti 1.5 eV too high. So a change in the barrier for electrons between insulators was no better than predicting none.", "caveats": ["By our own rule, a cell is partly crystallised if its cations' strongest Bragg peak is over half a perfect crystal's. Glassy ones have 0.15 to 0.4 of it, and some lie between.", "The hybrid's gaps of these glasses can miss those of real films by about 2 eV either way. Silica's is 9.9 eV against a measured 8.9 (Afanas'ev and Stesmans, 2000), and MgO's barriers on GaN are 2.3 eV for holes and 0.1 for electrons, against a measured 1.2 and 2.8 (Supardan and colleagues, 2019)."], "against_photoemission": "This very pair wasn't compared. In the check's TiO₂ on GaN, the insulator's conduction edge over the channel's valence edge is 0.53 eV above one group's measured value, and the barrier for holes is 0.34 eV above one group's measured value. This design may miss by another amount.", "quench_ps": 13.8, "partly_crystallised": false, "strongest_bragg_peak_of_the_cations": 0.284, "barriers_ev": {"electrons": 0.946, "holes": 0.679}, "r2scan_gap_at_one_k_point_ev": 2.423, "largest_force_left_ev_angstrom": 0.057, "structure_from_learned_potential": {"lattice_angstrom": [[9.567, 5.524, 0.0], [-9.567, 5.524, 0.0], [0.0, 0.0, 46.376]], "sites_fractional": [["Ga", 0.9961, 0.4991, 0.6037], ["Ga", 0.1658, 0.8323, 0.6037], ["Ga", 0.9934, 0.9927, 0.6049], ["Ga", 0.1637, 0.3346, 0.6054], ["Ga", 0.3272, 0.6654, 0.6056], ["Ga", 0.3281, 0.1649, 0.605], ["Ga", 0.4956, 0.5009, 0.6066], ["Ga", 0.6615, 0.8314, 0.6038], ["Ga", 0.4956, 0.0016, 0.6074], ["Ga", 0.6632, 0.3308, 0.6057], ["Ga", 0.8288, 0.6629, 0.6038], ["Ga", 0.8309, 0.1661, 0.6046], ["N", 0.1625, 0.6649, 0.5903], ["N", 0.3323, 0.0007, 0.5911], ["N", 0.1603, 0.1645, 0.5923], ["N", 0.3298, 0.5, 0.5911], ["N", 0.4932, 0.8348, 0.592], ["N", 0.4963, 0.3329, 0.5926], ["N", 0.6626, 0.6644, 0.5911], ["N", 0.8294, 0.999, 0.5913], ["N", 0.6624, 0.1638, 0.5917], ["N", 0.8278, 0.4956, 0.5905], ["N", 0.998, 0.8289, 0.5904], ["N", 0.9967, 0.3319, 0.5909], ["Ga", 0.1665, 0.6664, 0.5487], ["Ga", 0.334, 0.0002, 0.5491], ["Ga", 0.1658, 0.1665, 0.5495], ["Ga", 0.333, 0.5002, 0.5493], ["Ga", 0.4984, 0.8339, 0.5496], ["Ga", 0.4998, 0.3337, 0.5498], ["Ga", 0.6658, 0.6659, 0.5491], ["Ga", 0.833, 0.0, 0.5491], ["Ga", 0.6657, 0.166, 0.5495], ["Ga", 0.8326, 0.4992, 0.5488], ["Ga", 1.0, 0.8326, 0.5487], ["Ga", 0.9999, 0.3332, 0.5489], ["N", 0.0, 0.5, 0.5352], ["N", 0.1667, 0.8333, 0.5352], ["N", 0.0, 0.0, 0.5352], ["N", 0.1667, 0.3333, 0.5352], ["N", 0.3333, 0.6667, 0.5352], ["N", 0.3333, 0.1667, 0.5352], ["N", 0.5, 0.5, 0.5352], ["N", 0.6667, 0.8333, 0.5352], ["N", 0.5, 0.0, 0.5352], ["N", 0.6667, 0.3333, 0.5352], ["N", 0.8333, 0.6667, 0.5352], ["N", 0.8333, 0.1667, 0.5352], ["Ga", 0.0, 0.5, 0.493], ["Ga", 0.1667, 0.8333, 0.493], ["Ga", 0.0, 0.0, 0.493], ["Ga", 0.1667, 0.3333, 0.493], ["Ga", 0.3333, 0.6667, 0.493], ["Ga", 0.3333, 0.1667, 0.493], ["Ga", 0.5, 0.5, 0.493], ["Ga", 0.6667, 0.8333, 0.493], ["Ga", 0.5, 0.0, 0.493], ["Ga", 0.6667, 0.3333, 0.493], ["Ga", 0.8333, 0.6667, 0.493], ["Ga", 0.8333, 0.1667, 0.493], ["N", 0.1667, 0.6667, 0.4792], ["N", 0.3333, 1.0, 0.4792], ["N", 0.1667, 0.1667, 0.4792], ["N", 0.3333, 0.5, 0.4792], ["N", 0.5, 0.8333, 0.4792], ["N", 0.5, 0.3333, 0.4792], ["N", 0.6667, 0.6667, 0.4792], ["N", 0.8333, 1.0, 0.4792], ["N", 0.6667, 0.1667, 0.4792], ["N", 0.8333, 0.5, 0.4792], ["N", 0.0, 0.8333, 0.4792], ["N", 1.0, 0.3333, 0.4792], ["Ga", 0.1667, 0.6667, 0.437], ["Ga", 0.3333, 1.0, 0.437], ["Ga", 0.1667, 0.1667, 0.437], ["Ga", 0.3333, 0.5, 0.437], ["Ga", 0.5, 0.8333, 0.437], ["Ga", 0.5, 0.3333, 0.437], ["Ga", 0.6667, 0.6667, 0.437], ["Ga", 0.8333, 1.0, 0.437], ["Ga", 0.6667, 0.1667, 0.437], ["Ga", 0.8333, 0.5, 0.437], ["Ga", 0.0, 0.8333, 0.437], ["Ga", 1.0, 0.3333, 0.437], ["N", 0.0, 0.5, 0.4232], ["N", 0.1667, 0.8333, 0.4232], ["N", 0.0, 0.0, 0.4232], ["N", 0.1667, 0.3333, 0.4232], ["N", 0.3333, 0.6667, 0.4232], ["N", 0.3333, 0.1667, 0.4232], ["N", 0.5, 0.5, 0.4232], ["N", 0.6667, 0.8333, 0.4232], ["N", 0.5, 0.0, 0.4232], ["N", 0.6667, 0.3333, 0.4232], ["N", 0.8333, 0.6667, 0.4232], ["N", 0.8333, 0.1667, 0.4232], ["Ga", 0.0, 0.5, 0.381], ["Ga", 0.1667, 0.8333, 0.381], ["Ga", 0.0, 0.0, 0.381], ["Ga", 0.1667, 0.3333, 0.381], ["Ga", 0.3333, 0.6667, 0.381], ["Ga", 0.3333, 0.1667, 0.381], ["Ga", 0.5, 0.5, 0.381], ["Ga", 0.6667, 0.8333, 0.381], ["Ga", 0.5, 0.0, 0.381], ["Ga", 0.6667, 0.3333, 0.381], ["Ga", 0.8333, 0.6667, 0.381], ["Ga", 0.8333, 0.1667, 0.381], ["N", 0.1667, 0.6667, 0.3672], ["N", 0.3333, 1.0, 0.3672], ["N", 0.1667, 0.1667, 0.3672], ["N", 0.3333, 0.5, 0.3672], ["N", 0.5, 0.8333, 0.3672], ["N", 0.5, 0.3333, 0.3672], ["N", 0.6667, 0.6667, 0.3672], ["N", 0.8333, 1.0, 0.3672], ["N", 0.6667, 0.1667, 0.3672], ["N", 0.8333, 0.5, 0.3672], ["N", 0.0, 0.8333, 0.3672], ["N", 1.0, 0.3333, 0.3672], ["H", 0.3333, 1.0, 0.3452], ["H", 0.1667, 0.1667, 0.3452], ["H", 0.3333, 0.5, 0.3452], ["H", 0.5, 0.8333, 0.3452], ["H", 0.6667, 0.6667, 0.3452], ["H", 0.6667, 0.1667, 0.3452], ["H", 0.8333, 0.5, 0.3452], ["H", 0.0, 0.8333, 0.3452], ["H", 1.0, 0.3333, 0.3452], ["Ga", 0.002, 0.5053, 0.0011], ["Ga", 0.166, 0.8335, 0.0002], ["Ga", 0.0064, 0.0024, 0.9968], ["Ga", 0.171, 0.3369, 0.9998], ["Ga", 0.3312, 0.6666, 0.998], ["Ga", 0.3374, 0.1699, 0.0013], ["Ga", 0.4999, 0.5034, 0.9998], ["Ga", 0.6722, 0.8365, 0.9991], ["Ga", 0.4998, 0.0017, 0.0067], ["Ga", 0.6677, 0.334, 0.9979], ["Ga", 0.8297, 0.6661, 0.9988], ["Ga", 0.8371, 0.1713, 0.999], ["N", 0.1696, 0.6701, 0.0142], ["N", 0.3328, 0.9996, 0.0153], ["N", 0.1691, 0.1697, 0.0134], ["N", 0.3343, 0.5038, 0.0138], ["N", 0.5011, 0.8336, 0.0124], ["N", 0.5041, 0.3381, 0.0132], ["N", 0.6655, 0.6686, 0.0144], ["N", 0.8396, 0.0048, 0.012], ["N", 0.6685, 0.1674, 0.0139], ["N", 0.8322, 0.5002, 0.0131], ["N", 0.9981, 0.8329, 0.0129], ["N", 0.0032, 0.3368, 0.0138], ["Ga", 0.1674, 0.6672, 0.056], ["Ga", 0.3318, 0.9996, 0.0572], ["Ga", 0.1661, 0.1668, 0.0556], ["Ga", 0.3334, 0.5003, 0.0557], ["Ga", 0.5001, 0.8312, 0.056], ["Ga", 0.5013, 0.3347, 0.0555], ["Ga", 0.6667, 0.6666, 0.0558], ["Ga", 0.835, 0.0009, 0.0549], ["Ga", 0.6689, 0.1687, 0.0565], ["Ga", 0.833, 0.5004, 0.0554], ["Ga", 0.999, 0.8333, 0.0552], ["Ga", 0.001, 0.3339, 0.0558], ["N", 0.0, 0.5, 0.0698], ["N", 0.1667, 0.8333, 0.0698], ["N", 0.0, 0.0, 0.0698], ["N", 0.1667, 0.3333, 0.0698], ["N", 0.3333, 0.6667, 0.0698], ["N", 0.3333, 0.1667, 0.0698], ["N", 0.5, 0.5, 0.0698], ["N", 0.6667, 0.8333, 0.0698], ["N", 0.5, 0.0, 0.0698], ["N", 0.6667, 0.3333, 0.0698], ["N", 0.8333, 0.6667, 0.0698], ["N", 0.8333, 0.1667, 0.0698], ["Ga", 0.0, 0.5, 0.112], ["Ga", 0.1667, 0.8333, 0.112], ["Ga", 0.0, 0.0, 0.112], ["Ga", 0.1667, 0.3333, 0.112], ["Ga", 0.3333, 0.6667, 0.112], ["Ga", 0.3333, 0.1667, 0.112], ["Ga", 0.5, 0.5, 0.112], ["Ga", 0.6667, 0.8333, 0.112], ["Ga", 0.5, 0.0, 0.112], ["Ga", 0.6667, 0.3333, 0.112], ["Ga", 0.8333, 0.6667, 0.112], ["Ga", 0.8333, 0.1667, 0.112], ["N", 0.1667, 0.6667, 0.1258], ["N", 0.3333, 1.0, 0.1258], ["N", 0.1667, 0.1667, 0.1258], ["N", 0.3333, 0.5, 0.1258], ["N", 0.5, 0.8333, 0.1258], ["N", 0.5, 0.3333, 0.1258], ["N", 0.6667, 0.6667, 0.1258], ["N", 0.8333, 1.0, 0.1258], ["N", 0.6667, 0.1667, 0.1258], ["N", 0.8333, 0.5, 0.1258], ["N", 0.0, 0.8333, 0.1258], ["N", 1.0, 0.3333, 0.1258], ["Ga", 0.1667, 0.6667, 0.168], ["Ga", 0.3333, 1.0, 0.168], ["Ga", 0.1667, 0.1667, 0.168], ["Ga", 0.3333, 0.5, 0.168], ["Ga", 0.5, 0.8333, 0.168], ["Ga", 0.5, 0.3333, 0.168], ["Ga", 0.6667, 0.6667, 0.168], ["Ga", 0.8333, 1.0, 0.168], ["Ga", 0.6667, 0.1667, 0.168], ["Ga", 0.8333, 0.5, 0.168], ["Ga", 0.0, 0.8333, 0.168], ["Ga", 1.0, 0.3333, 0.168], ["N", 0.0, 0.5, 0.1818], ["N", 0.1667, 0.8333, 0.1818], ["N", 0.0, 0.0, 0.1818], ["N", 0.1667, 0.3333, 0.1818], ["N", 0.3333, 0.6667, 0.1818], ["N", 0.3333, 0.1667, 0.1818], ["N", 0.5, 0.5, 0.1818], ["N", 0.6667, 0.8333, 0.1818], ["N", 0.5, 0.0, 0.1818], ["N", 0.6667, 0.3333, 0.1818], ["N", 0.8333, 0.6667, 0.1818], ["N", 0.8333, 0.1667, 0.1818], ["Ga", 0.0, 0.5, 0.224], ["Ga", 0.1667, 0.8333, 0.224], ["Ga", 0.0, 0.0, 0.224], ["Ga", 0.1667, 0.3333, 0.224], ["Ga", 0.3333, 0.6667, 0.224], ["Ga", 0.3333, 0.1667, 0.224], ["Ga", 0.5, 0.5, 0.224], ["Ga", 0.6667, 0.8333, 0.224], ["Ga", 0.5, 0.0, 0.224], ["Ga", 0.6667, 0.3333, 0.224], ["Ga", 0.8333, 0.6667, 0.224], ["Ga", 0.8333, 0.1667, 0.224], ["N", 0.1667, 0.6667, 0.2378], ["N", 0.3333, 1.0, 0.2378], ["N", 0.1667, 0.1667, 0.2378], ["N", 0.3333, 0.5, 0.2378], ["N", 0.5, 0.8333, 0.2378], ["N", 0.5, 0.3333, 0.2378], ["N", 0.6667, 0.6667, 0.2378], ["N", 0.8333, 1.0, 0.2378], ["N", 0.6667, 0.1667, 0.2378], ["N", 0.8333, 0.5, 0.2378], ["N", 0.0, 0.8333, 0.2378], ["N", 1.0, 0.3333, 0.2378], ["H", 0.3333, 1.0, 0.2598], ["H", 0.1667, 0.1667, 0.2598], ["H", 0.3333, 0.5, 0.2598], ["H", 0.5, 0.8333, 0.2598], ["H", 0.6667, 0.6667, 0.2598], ["H", 0.6667, 0.1667, 0.2598], ["H", 0.8333, 0.5, 0.2598], ["H", 0.0, 0.8333, 0.2598], ["H", 1.0, 0.3333, 0.2598], ["O", 0.349, 0.1409, 0.9633], ["O", 0.1823, 0.8432, 0.9609], ["Zr", 0.6875, 0.3701, 0.859], ["Ti", 0.8168, 0.4911, 0.6686], ["O", 0.2012, 0.9634, 0.8132], ["O", 0.4543, 0.6906, 0.6952], ["Ti", 0.5719, 0.3992, 0.7811], ["O", 0.842, 0.3428, 0.6843], ["Ti", 0.7095, 0.2417, 0.9279], ["Ti", 0.9972, 0.3262, 0.668], ["Ti", 0.8841, 0.7411, 0.7785], ["O", 0.9865, 0.8524, 0.8658], ["Zr", 0.6643, 0.1832, 0.7906], ["O", 0.5022, 0.039, 0.6488], ["O", 0.7132, 0.6722, 0.901], ["O", 0.6819, 0.8303, 0.9598], ["O", 0.4701, 0.0517, 0.8012], ["O", 0.1757, 0.0969, 0.7442], ["O", 0.7819, 0.6463, 0.9605], ["O", 0.8244, 0.5711, 0.8576], ["O", 0.5202, 0.8854, 0.7401], ["Ti", 0.2074, 0.8143, 0.7946], ["O", 0.0469, 0.1714, 0.8126], ["O", 0.0159, 0.7073, 0.7937], ["Ti", 0.9374, 0.1986, 0.8404], ["Ti", 0.3201, 0.7266, 0.8545], ["Ti", 0.3782, 0.1172, 0.8262], ["O", 0.6803, 0.3393, 0.8138], ["O", 0.2792, 0.7299, 0.814], ["O", 0.2474, 0.5837, 0.7402], ["O", 0.6331, 0.1613, 0.7068], ["O", 0.1905, 0.832, 0.6438], ["O", 0.5657, 0.0719, 0.9146], ["Ti", 0.7586, 0.3435, 0.724], ["Ti", 0.407, 0.968, 0.8928], ["Ti", 0.6728, 0.1575, 0.6679], ["O", 0.7239, 0.463, 0.703], ["O", 0.264, 0.8083, 0.697], ["O", 0.5331, 0.4383, 0.8648], ["Ti", 0.6334, 0.8064, 0.6792], ["O", 0.2913, 0.358, 0.7032], ["Ti", 0.887, 0.6945, 0.886], ["O", 0.9195, 0.9083, 0.7959], ["O", 0.8092, 0.9682, 0.7431], ["O", 0.0033, 0.2542, 0.7009], ["O", 0.0212, 0.5196, 0.9611], ["O", 0.9606, 0.7941, 0.743], ["O", 0.8178, 0.6347, 0.6435], ["Zr", 0.1799, 0.7125, 0.9286], ["O", 0.427, 0.2742, 0.8065], ["O", 0.6897, 0.991, 0.6872], ["O", 0.9424, 0.4378, 0.7357], ["Ti", 0.0176, 0.368, 0.9447], ["O", 0.8613, 0.3235, 0.8557], ["O", 0.7792, 0.7801, 0.6891], ["O", 0.4946, 0.6633, 0.9172], ["O", 0.9491, 0.927, 0.6418], ["O", 0.3486, 0.1059, 0.7045], ["Zr", 0.3308, 0.5034, 0.6718], ["O", 0.3516, 0.4262, 0.8985], ["Ti", 0.6915, 0.0185, 0.7283], ["O", 0.4848, 0.5246, 0.9599], ["O", 0.9064, 0.3217, 0.912], ["O", 0.6525, 0.3152, 0.7588], ["O", 0.1619, 0.5053, 0.916], ["Zr", 0.9247, 0.1086, 0.7751], ["Ti", 0.0872, 0.4087, 0.7297], ["O", 0.0664, 0.2862, 0.7575], ["O", 0.2341, 0.1535, 0.8497], ["O", 0.8048, 0.1359, 0.8072], ["O", 0.1776, 0.3613, 0.9593], ["Ti", 0.9273, 0.8039, 0.6687], ["Zr", 0.1515, 0.9185, 0.7285], ["O", 0.1511, 0.3455, 0.6454], ["O", 0.8563, 0.2143, 0.9602], ["O", 0.0541, 0.0105, 0.9584], ["O", 0.1406, 0.6021, 0.8625], ["Ti", 0.658, 0.6782, 0.9417], ["O", 0.2747, 0.1633, 0.9094], ["O", 0.6235, 0.8075, 0.6421], ["O", 0.7703, 0.169, 0.7539], ["O", 0.2434, 0.9225, 0.9114], ["O", 0.3173, 0.6609, 0.9579], ["O", 0.1414, 0.5082, 0.6882], ["O", 0.4628, 0.4976, 0.6453], ["O", 0.0904, 0.3278, 0.8635], ["Ti", 0.1479, 0.6642, 0.6673], ["O", 0.3024, 0.1273, 0.6443], ["O", 0.8343, 0.1811, 0.6451], ["O", 0.3476, 0.7803, 0.8983], ["O", 0.4697, 0.1822, 0.8636], ["O", 0.6615, 0.2989, 0.9596], ["Ti", 0.2929, 0.0054, 0.6689], ["O", 0.2531, 0.8388, 0.7541], ["Zr", 0.0391, 0.996, 0.835], ["Ti", 0.5117, 0.5801, 0.8821], ["Ti", 0.3363, 0.5247, 0.9347], ["O", 0.3842, 0.9218, 0.8542], ["O", 0.7033, 0.5856, 0.7815], ["Ti", 0.3447, 0.7568, 0.7273], ["O", 0.6801, 0.3265, 0.6457], ["O", 0.4496, 0.3623, 0.7512], ["O", 0.9012, 0.0422, 0.8564], ["O", 0.9997, 0.6564, 0.9087], ["O", 0.9934, 0.5029, 0.6439], ["O", 0.1063, 0.9326, 0.6863], ["O", 0.289, 0.6458, 0.6448], ["Ti", 0.3514, 0.2642, 0.8788], ["Ti", 0.0274, 0.429, 0.879], ["O", 0.9834, 0.6585, 0.6826], ["Ti", 0.323, 0.2435, 0.7255], ["Ti", 0.2094, 0.0307, 0.9408], ["O", 0.4462, 0.6605, 0.8574], ["O", 0.6907, 0.3486, 0.9014]]}, "structure_after_r2scan": {"lattice_angstrom": [[9.567, 5.524, 0.0], [-9.567, 5.524, 0.0], [0.0, 0.0, 46.376]], "sites_fractional": [["Ga", 0.998, 0.499, 0.604], ["Ga", 0.1681, 0.8318, 0.6039], ["Ga", 0.9955, 0.9927, 0.6051], ["Ga", 0.1654, 0.3341, 0.6053], ["Ga", 0.3292, 0.6649, 0.6056], ["Ga", 0.3294, 0.165, 0.6044], ["Ga", 0.4975, 0.5001, 0.6065], ["Ga", 0.6629, 0.8306, 0.6036], ["Ga", 0.4978, 0.0022, 0.6073], ["Ga", 0.6652, 0.3309, 0.6061], ["Ga", 0.8308, 0.6629, 0.6041], ["Ga", 0.8327, 0.1658, 0.6047], ["N", 0.1644, 0.6645, 0.5904], ["N", 0.3339, 0.0004, 0.5911], ["N", 0.1615, 0.1643, 0.592], ["N", 0.3316, 0.4998, 0.5912], ["N", 0.4949, 0.8348, 0.5921], ["N", 0.4986, 0.3325, 0.5925], ["N", 0.6646, 0.6638, 0.5911], ["N", 0.8312, 0.9986, 0.5914], ["N", 0.6645, 0.1641, 0.5919], ["N", 0.8297, 0.4956, 0.5908], ["N", 0.9999, 0.8287, 0.5906], ["N", 0.9983, 0.3319, 0.591], ["Ga", 0.1666, 0.6664, 0.5488], ["Ga", 0.3341, 0.0, 0.5491], ["Ga", 0.1658, 0.1665, 0.5494], ["Ga", 0.3333, 0.5002, 0.5494], ["Ga", 0.4985, 0.8339, 0.5496], ["Ga", 0.5004, 0.3338, 0.5498], ["Ga", 0.6661, 0.6657, 0.5491], ["Ga", 0.8333, 0.0001, 0.5491], ["Ga", 0.6659, 0.1661, 0.5495], ["Ga", 0.8328, 0.4992, 0.549], ["Ga", 0.0001, 0.8325, 0.5488], ["Ga", 0.0, 0.3333, 0.549], ["N", 0.0, 0.5, 0.5352], ["N", 0.1667, 0.8333, 0.5352], ["N", 0.0, 0.0, 0.5352], ["N", 0.1667, 0.3333, 0.5352], ["N", 0.3333, 0.6667, 0.5352], ["N", 0.3333, 0.1667, 0.5352], ["N", 0.5, 0.5, 0.5352], ["N", 0.6667, 0.8333, 0.5352], ["N", 0.5, 0.0, 0.5352], ["N", 0.6667, 0.3333, 0.5352], ["N", 0.8333, 0.6667, 0.5352], ["N", 0.8333, 0.1667, 0.5352], ["Ga", 0.0, 0.5, 0.493], ["Ga", 0.1667, 0.8333, 0.493], ["Ga", 0.0, 0.0, 0.493], ["Ga", 0.1667, 0.3333, 0.493], ["Ga", 0.3333, 0.6667, 0.493], ["Ga", 0.3333, 0.1667, 0.493], ["Ga", 0.5, 0.5, 0.493], ["Ga", 0.6667, 0.8333, 0.493], ["Ga", 0.5, 0.0, 0.493], ["Ga", 0.6667, 0.3333, 0.493], ["Ga", 0.8333, 0.6667, 0.493], ["Ga", 0.8333, 0.1667, 0.493], ["N", 0.1667, 0.6667, 0.4792], ["N", 0.3333, 1.0, 0.4792], ["N", 0.1667, 0.1667, 0.4792], ["N", 0.3333, 0.5, 0.4792], ["N", 0.5, 0.8333, 0.4792], ["N", 0.5, 0.3333, 0.4792], ["N", 0.6667, 0.6667, 0.4792], ["N", 0.8333, 1.0, 0.4792], ["N", 0.6667, 0.1667, 0.4792], ["N", 0.8333, 0.5, 0.4792], ["N", 0.0, 0.8333, 0.4792], ["N", 1.0, 0.3333, 0.4792], ["Ga", 0.1667, 0.6667, 0.437], ["Ga", 0.3333, 1.0, 0.437], ["Ga", 0.1667, 0.1667, 0.437], ["Ga", 0.3333, 0.5, 0.437], ["Ga", 0.5, 0.8333, 0.437], ["Ga", 0.5, 0.3333, 0.437], ["Ga", 0.6667, 0.6667, 0.437], ["Ga", 0.8333, 1.0, 0.437], ["Ga", 0.6667, 0.1667, 0.437], ["Ga", 0.8333, 0.5, 0.437], ["Ga", 0.0, 0.8333, 0.437], ["Ga", 1.0, 0.3333, 0.437], ["N", 0.0, 0.5, 0.4232], ["N", 0.1667, 0.8333, 0.4232], ["N", 0.0, 0.0, 0.4232], ["N", 0.1667, 0.3333, 0.4232], ["N", 0.3333, 0.6667, 0.4232], ["N", 0.3333, 0.1667, 0.4232], ["N", 0.5, 0.5, 0.4232], ["N", 0.6667, 0.8333, 0.4232], ["N", 0.5, 0.0, 0.4232], ["N", 0.6667, 0.3333, 0.4232], ["N", 0.8333, 0.6667, 0.4232], ["N", 0.8333, 0.1667, 0.4232], ["Ga", 0.0, 0.5, 0.381], ["Ga", 0.1667, 0.8333, 0.381], ["Ga", 0.0, 0.0, 0.381], ["Ga", 0.1667, 0.3333, 0.381], ["Ga", 0.3333, 0.6667, 0.381], ["Ga", 0.3333, 0.1667, 0.381], ["Ga", 0.5, 0.5, 0.381], ["Ga", 0.6667, 0.8333, 0.381], ["Ga", 0.5, 0.0, 0.381], ["Ga", 0.6667, 0.3333, 0.381], ["Ga", 0.8333, 0.6667, 0.381], ["Ga", 0.8333, 0.1667, 0.381], ["N", 0.1667, 0.6667, 0.3672], ["N", 0.3333, 1.0, 0.3672], ["N", 0.1667, 0.1667, 0.3672], ["N", 0.3333, 0.5, 0.3672], ["N", 0.5, 0.8333, 0.3672], ["N", 0.5, 0.3333, 0.3672], ["N", 0.6667, 0.6667, 0.3672], ["N", 0.8333, 1.0, 0.3672], ["N", 0.6667, 0.1667, 0.3672], ["N", 0.8333, 0.5, 0.3672], ["N", 0.0, 0.8333, 0.3672], ["N", 1.0, 0.3333, 0.3672], ["H", 0.3333, 1.0, 0.3452], ["H", 0.1667, 0.1667, 0.3452], ["H", 0.3333, 0.5, 0.3452], ["H", 0.5, 0.8333, 0.3452], ["H", 0.6667, 0.6667, 0.3452], ["H", 0.6667, 0.1667, 0.3452], ["H", 0.8333, 0.5, 0.3452], ["H", 0.0, 0.8333, 0.3452], ["H", 1.0, 0.3333, 0.3452], ["Ga", 0.0032, 0.5055, 0.0011], ["Ga", 0.1662, 0.8332, 0.0005], ["Ga", 0.0077, 0.002, 0.9968], ["Ga", 0.1721, 0.3371, 0.9998], ["Ga", 0.3322, 0.6667, 0.9984], ["Ga", 0.338, 0.1694, 0.0008], ["Ga", 0.5011, 0.5038, 0.9999], ["Ga", 0.6737, 0.8366, 0.9995], ["Ga", 0.5007, 0.0019, 0.0064], ["Ga", 0.6688, 0.3342, 0.9981], ["Ga", 0.8305, 0.6655, 0.9991], ["Ga", 0.8385, 0.1716, 0.9991], ["N", 0.1707, 0.6701, 0.0144], ["N", 0.3337, 0.0001, 0.0152], ["N", 0.1704, 0.1698, 0.0133], ["N", 0.3353, 0.5039, 0.014], ["N", 0.5023, 0.8339, 0.0126], ["N", 0.5046, 0.3377, 0.0131], ["N", 0.6666, 0.6685, 0.0146], ["N", 0.8412, 0.0053, 0.0121], ["N", 0.6698, 0.1675, 0.014], ["N", 0.8336, 0.5, 0.0133], ["N", 0.9985, 0.8328, 0.0131], ["N", 0.0046, 0.3374, 0.0139], ["Ga", 0.1675, 0.6671, 0.056], ["Ga", 0.3319, 0.9998, 0.057], ["Ga", 0.1663, 0.1669, 0.0554], ["Ga", 0.3334, 0.5003, 0.0557], ["Ga", 0.5001, 0.8313, 0.0559], ["Ga", 0.5011, 0.3346, 0.0554], ["Ga", 0.6667, 0.6665, 0.0559], ["Ga", 0.8354, 0.0011, 0.0549], ["Ga", 0.6689, 0.1686, 0.0564], ["Ga", 0.8332, 0.5004, 0.0555], ["Ga", 0.9989, 0.8332, 0.0552], ["Ga", 0.0012, 0.3341, 0.0557], ["N", 0.0, 0.5, 0.0698], ["N", 0.1667, 0.8333, 0.0698], ["N", 0.0, 0.0, 0.0698], ["N", 0.1667, 0.3333, 0.0698], ["N", 0.3333, 0.6667, 0.0698], ["N", 0.3333, 0.1667, 0.0698], ["N", 0.5, 0.5, 0.0698], ["N", 0.6667, 0.8333, 0.0698], ["N", 0.5, 0.0, 0.0698], ["N", 0.6667, 0.3333, 0.0698], ["N", 0.8333, 0.6667, 0.0698], ["N", 0.8333, 0.1667, 0.0698], ["Ga", 0.0, 0.5, 0.112], ["Ga", 0.1667, 0.8333, 0.112], ["Ga", 0.0, 0.0, 0.112], ["Ga", 0.1667, 0.3333, 0.112], ["Ga", 0.3333, 0.6667, 0.112], ["Ga", 0.3333, 0.1667, 0.112], ["Ga", 0.5, 0.5, 0.112], ["Ga", 0.6667, 0.8333, 0.112], ["Ga", 0.5, 0.0, 0.112], ["Ga", 0.6667, 0.3333, 0.112], ["Ga", 0.8333, 0.6667, 0.112], ["Ga", 0.8333, 0.1667, 0.112], ["N", 0.1667, 0.6667, 0.1258], ["N", 0.3333, 1.0, 0.1258], ["N", 0.1667, 0.1667, 0.1258], ["N", 0.3333, 0.5, 0.1258], ["N", 0.5, 0.8333, 0.1258], ["N", 0.5, 0.3333, 0.1258], ["N", 0.6667, 0.6667, 0.1258], ["N", 0.8333, 1.0, 0.1258], ["N", 0.6667, 0.1667, 0.1258], ["N", 0.8333, 0.5, 0.1258], ["N", 0.0, 0.8333, 0.1258], ["N", 1.0, 0.3333, 0.1258], ["Ga", 0.1667, 0.6667, 0.168], ["Ga", 0.3333, 1.0, 0.168], ["Ga", 0.1667, 0.1667, 0.168], ["Ga", 0.3333, 0.5, 0.168], ["Ga", 0.5, 0.8333, 0.168], ["Ga", 0.5, 0.3333, 0.168], ["Ga", 0.6667, 0.6667, 0.168], ["Ga", 0.8333, 1.0, 0.168], ["Ga", 0.6667, 0.1667, 0.168], ["Ga", 0.8333, 0.5, 0.168], ["Ga", 0.0, 0.8333, 0.168], ["Ga", 1.0, 0.3333, 0.168], ["N", 0.0, 0.5, 0.1818], ["N", 0.1667, 0.8333, 0.1818], ["N", 0.0, 0.0, 0.1818], ["N", 0.1667, 0.3333, 0.1818], ["N", 0.3333, 0.6667, 0.1818], ["N", 0.3333, 0.1667, 0.1818], ["N", 0.5, 0.5, 0.1818], ["N", 0.6667, 0.8333, 0.1818], ["N", 0.5, 0.0, 0.1818], ["N", 0.6667, 0.3333, 0.1818], ["N", 0.8333, 0.6667, 0.1818], ["N", 0.8333, 0.1667, 0.1818], ["Ga", 0.0, 0.5, 0.224], ["Ga", 0.1667, 0.8333, 0.224], ["Ga", 0.0, 0.0, 0.224], ["Ga", 0.1667, 0.3333, 0.224], ["Ga", 0.3333, 0.6667, 0.224], ["Ga", 0.3333, 0.1667, 0.224], ["Ga", 0.5, 0.5, 0.224], ["Ga", 0.6667, 0.8333, 0.224], ["Ga", 0.5, 0.0, 0.224], ["Ga", 0.6667, 0.3333, 0.224], ["Ga", 0.8333, 0.6667, 0.224], ["Ga", 0.8333, 0.1667, 0.224], ["N", 0.1667, 0.6667, 0.2378], ["N", 0.3333, 1.0, 0.2378], ["N", 0.1667, 0.1667, 0.2378], ["N", 0.3333, 0.5, 0.2378], ["N", 0.5, 0.8333, 0.2378], ["N", 0.5, 0.3333, 0.2378], ["N", 0.6667, 0.6667, 0.2378], ["N", 0.8333, 1.0, 0.2378], ["N", 0.6667, 0.1667, 0.2378], ["N", 0.8333, 0.5, 0.2378], ["N", 0.0, 0.8333, 0.2378], ["N", 1.0, 0.3333, 0.2378], ["H", 0.3333, 1.0, 0.2598], ["H", 0.1667, 0.1667, 0.2598], ["H", 0.3333, 0.5, 0.2598], ["H", 0.5, 0.8333, 0.2598], ["H", 0.6667, 0.6667, 0.2598], ["H", 0.6667, 0.1667, 0.2598], ["H", 0.8333, 0.5, 0.2598], ["H", 0.0, 0.8333, 0.2598], ["H", 1.0, 0.3333, 0.2598], ["O", 0.3503, 0.1406, 0.9627], ["O", 0.1789, 0.8394, 0.9615], ["Zr", 0.6884, 0.3685, 0.8594], ["Ti", 0.8258, 0.494, 0.6686], ["O", 0.2129, 0.987, 0.8163], ["O", 0.4646, 0.6881, 0.6947], ["Ti", 0.5861, 0.4107, 0.7784], ["O", 0.8492, 0.3439, 0.6843], ["Ti", 0.7137, 0.2392, 0.9288], ["Ti", 0.0035, 0.3258, 0.668], ["Ti", 0.9087, 0.7553, 0.7789], ["O", 0.9938, 0.8599, 0.8656], ["Zr", 0.6502, 0.1661, 0.79], ["O", 0.5047, 0.0406, 0.6488], ["O", 0.7209, 0.6759, 0.9014], ["O", 0.6874, 0.83, 0.9604], ["O", 0.4452, 0.0452, 0.7983], ["O", 0.2104, 0.1055, 0.7442], ["O", 0.7836, 0.6416, 0.961], ["O", 0.8256, 0.5713, 0.8577], ["O", 0.5321, 0.8828, 0.7409], ["Ti", 0.2479, 0.8545, 0.7961], ["O", 0.0433, 0.1797, 0.8137], ["O", 0.0497, 0.7427, 0.7945], ["Ti", 0.9322, 0.2006, 0.8416], ["Ti", 0.3346, 0.7298, 0.8552], ["Ti", 0.3867, 0.155, 0.8235], ["O", 0.6531, 0.3103, 0.8153], ["O", 0.2999, 0.7535, 0.8155], ["O", 0.2577, 0.5809, 0.7403], ["O", 0.6437, 0.1636, 0.7073], ["O", 0.1971, 0.8319, 0.6438], ["O", 0.581, 0.0595, 0.919], ["Ti", 0.7695, 0.3454, 0.724], ["Ti", 0.4237, 0.9517, 0.897], ["Ti", 0.6789, 0.1594, 0.6681], ["O", 0.7339, 0.4649, 0.7035], ["O", 0.2693, 0.8018, 0.6981], ["O", 0.5397, 0.4428, 0.8664], ["Ti", 0.6419, 0.8066, 0.679], ["O", 0.2936, 0.3579, 0.7032], ["Ti", 0.8928, 0.6994, 0.8851], ["O", 0.9301, 0.9193, 0.7964], ["O", 0.8206, 0.9697, 0.7429], ["O", 0.007, 0.2512, 0.7008], ["O", 0.0244, 0.5194, 0.9613], ["O", 0.9814, 0.806, 0.7431], ["O", 0.827, 0.6385, 0.6438], ["Zr", 0.1773, 0.7087, 0.9296], ["O", 0.429, 0.3065, 0.802], ["O", 0.6932, 0.9899, 0.6869], ["O", 0.9523, 0.4326, 0.7358], ["Ti", 0.0204, 0.368, 0.9444], ["O", 0.8632, 0.3306, 0.856], ["O", 0.7899, 0.7838, 0.6895], ["O", 0.5023, 0.665, 0.9182], ["O", 0.9598, 0.9333, 0.6424], ["O", 0.3659, 0.1107, 0.7018], ["Zr", 0.3382, 0.5041, 0.6717], ["O", 0.3571, 0.4295, 0.8997], ["Ti", 0.7008, 0.0164, 0.7282], ["O", 0.4885, 0.5253, 0.9603], ["O", 0.9073, 0.3263, 0.9122], ["O", 0.6659, 0.3154, 0.7597], ["O", 0.1629, 0.5034, 0.9164], ["Zr", 0.921, 0.1082, 0.7764], ["Ti", 0.0972, 0.4031, 0.7298], ["O", 0.0697, 0.2785, 0.7574], ["O", 0.2417, 0.1816, 0.8484], ["O", 0.7935, 0.1301, 0.809], ["O", 0.1808, 0.3623, 0.9595], ["Ti", 0.938, 0.8086, 0.6689], ["Zr", 0.1711, 0.9229, 0.7278], ["O", 0.1554, 0.3446, 0.6452], ["O", 0.861, 0.2133, 0.9603], ["O", 0.0564, 0.0084, 0.9586], ["O", 0.1512, 0.6074, 0.8627], ["Ti", 0.6637, 0.6791, 0.9421], ["O", 0.2654, 0.1559, 0.9083], ["O", 0.6295, 0.8053, 0.6419], ["O", 0.7722, 0.1612, 0.7553], ["O", 0.2583, 0.9219, 0.9128], ["O", 0.3188, 0.6608, 0.9585], ["O", 0.1466, 0.5054, 0.6881], ["O", 0.4682, 0.4949, 0.6452], ["O", 0.0886, 0.3293, 0.8645], ["Ti", 0.1557, 0.6645, 0.6679], ["O", 0.3058, 0.1323, 0.6437], ["O", 0.8373, 0.1809, 0.6452], ["O", 0.349, 0.7645, 0.901], ["O", 0.467, 0.1916, 0.8606], ["O", 0.6663, 0.2998, 0.9601], ["Ti", 0.3041, 0.0104, 0.667], ["O", 0.2724, 0.8456, 0.7543], ["Zr", 0.0462, 0.0083, 0.8355], ["Ti", 0.5207, 0.5839, 0.8831], ["Ti", 0.3406, 0.5264, 0.935], ["O", 0.4254, 0.925, 0.8587], ["O", 0.7296, 0.591, 0.7817], ["Ti", 0.3521, 0.7563, 0.7289], ["O", 0.6856, 0.3275, 0.6461], ["O", 0.48, 0.3782, 0.7459], ["O", 0.9025, 0.0471, 0.8579], ["O", 0.002, 0.6568, 0.908], ["O", 0.9984, 0.503, 0.6441], ["O", 0.118, 0.9341, 0.6862], ["O", 0.2944, 0.6455, 0.6449], ["Ti", 0.3539, 0.268, 0.8794], ["Ti", 0.0315, 0.4363, 0.8791], ["O", 0.9914, 0.6594, 0.6827], ["Ti", 0.3439, 0.2494, 0.7231], ["Ti", 0.2109, 0.0292, 0.9403], ["O", 0.4568, 0.662, 0.8573], ["O", 0.6771, 0.3297, 0.9011]]}, "definitions": "The barrier for holes is the channel's valence edge less the insulator's, and that for electrons is the insulator's conduction edge less the channel's. By our own rule, the glass's valence edge passes over one filled level for every 20 anions, which in oxides usually puts it 0.2 to 0.7 eV under the highest, and with nitrogen can put it further. Its conduction edge passes over up to as many empty levels that are spread over fewer than ten atoms.", "run_times": ["r²SCAN and HSE06 on the channel's crystal (4 atoms): 11 s on 16 vCPUs (Intel Xeon).", "melt, quench and vibrations of the glass with PET-MAD, 6 runs (105 atoms): 916 to 2,461 s each on 4 vCPUs (AMD EPYC, Intel Xeon).", "r²SCAN relaxation of the glass in the DFT code, 6 runs (105 atoms): 199 to 940 s each on 16 vCPUs (AMD EPYC, Intel Xeon).", "levels of the glass in the DFT code, once with HSE06 and twice with dielectric-dependent PBE0, 6 runs (105 atoms): 274 to 733 s each on 16 vCPUs (AMD EPYC, Intel Xeon).", "melt and quench of the insulator on the channel with PET-MAD, 10 runs (282 atoms): 543 to 1,715 s each on 16 vCPUs (AMD EPYC, Intel Xeon).", "r²SCAN relaxation of the stack in the DFT code, 10 runs (372 atoms): 385 to 1,401 s each on 16 vCPUs (Intel Xeon)."]}